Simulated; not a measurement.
{"formula": "RhPd2Au", "space_group": "R-3m", "property": "magnetic moments under pressure", "method": {"name": "r²SCAN, from cells of slightly less and more volume with the shape and atoms relaxed, at 0 K", "program": "dft", "known_error": "In our tests of r²SCAN on three strongly magnetic metals, the net moment's fall with pressure was within 12% of the measured one in two of them, but three times too small in YFe₂, and in 29 crystals whose d ln m/d ln V was 1 or more, another meta-GGA found no magnetic order in half, and typically differed by a factor of two in the rest."}, "notes": ["The values leave out spin–orbit coupling.", "The remaining notes are on the crystal's structure and ground state.", "The magnetic orders were compared without spin–orbit coupling, which is strong on Rh, and can change which is lowest.", "r²SCAN can give a metal moments that are too large, or that the real one lacks, and can choose the wrong order."], "values": {"log_moment_slope_with_log_volume": 1.48, "hydrostatic_bulk_modulus_GPa": 182}, "structure": {"cell": {"a": 2.795, "c": 27.338}, "sites": [["Rh", "3a", 0, 0, 0], ["Pd", "6c", 0, 0, 0.2532], ["Au", "3b", 0, 0, 0.5]], "relaxed_in": "r²SCAN", "starting_structure": "a calculated one from the Alexandria database"}, "ground_state": {"method": "r²SCAN", "program": "dft", "energy_above_hull_meV_per_atom": 86, "magnetic_order": "ferromagnetic"}, "notes_on_the_results": {"notes": ["With 2% less and more volume (steps of 0.02 in ln V), and the shape and atoms relaxed, in the same magnetic order, the pressure changes by +3.82 and −3.46 GPa, which is a bulk modulus of 182 GPa. Each 1% of volume changes a by 0.33% and c by 0.33%.", "The integral of the spin density's size, which is 0.56 μB per atom, changes by −3.52% when squeezed and by +2.38% when stretched, so d ln m/d ln V is 1.48. The net moment changes by −0.067 and +0.044 μB per formula unit."]}, "run_times": {"this_property": ["r²SCAN relaxation in a fixed cell, 5 runs (4 atoms, 3,456 k-points, spin-polarised): from 17 s (1 step) to 33 s (3 steps) on 16 vCPUs (Intel Xeon), summing to 2.1 min."]}}